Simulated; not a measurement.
{"formula": "Ag4SiO4", "space_group": "P4_2/n", "property": "doping limits", "method": {"name": "r²SCAN supercells of the charged native defects, at one k-point, corrected for their size, and set against HSE06's band edges", "program": "VASP 6.6.1, with our DFT code for the band edges and the permittivity, and pydefect 0.10.1 for the correction", "known_error": "Where two crystals' limits differed by 0.75 eV or more, the one with the lower value had reached the higher measured carrier density in 26 of 26 p-type pairs, mostly against three oxides, and 36 of 47 n-type ones, and in wide gaps the limits can be too hopeful by 0.7 eV or more."}, "notes": ["The limits are from vacancies of Ag, Si and O; the vacancy of a whole SiO₄ ion; interstitial Ag, Si and O; the antisites O on Ag, O on Si, Ag on O, Si on O and Si on Ag. Net charges are in brackets, with any spin. With its electrons paired, each is taken at its usual charges, or, if it has none, at growing charges of both signs, up to one that is too great for it, and beyond 4 only as far as its ions' full charges lead. Unpaired electrons are tried where one of those states has a level for them. A listed state needn't be the defect's stable one anywhere in the gap, and at a high charge may include carriers that the host traps beside it. No molecular ion was calculated as an interstitial. The supercell has 72 atoms, and its images lie 10.5 Å apart. There, at one mean-value k-point, away from Γ, VASP relaxed 85 defect structures with PBEsol, and then, with r²SCAN, each defect's best at each charge that it held. A relaxation stops, often at its first step in the second functional, once it is predicted to gain under 4 meV more in the first or 8 meV in the second, and that gain is counted. One that runs out of steps may have up to 50 meV left. The size correction (after Kumagai and Oba) uses a static permittivity of 8.6 to 9.1 by axis.", "A limit is the Fermi level at which the first of these native defects costs nothing, and says nothing of whether a dopant dissolves or is shallow.", "The remaining notes are on the crystal's structure and ground state.", "r²SCAN puts Cu's and Ag's filled d levels too high, so such a compound's gap is typically 0.8 to 1.5 eV too narrow, and can close."], "structure": {"origin_choice": 2, "cell": {"a": 7.415, "c": 4.758}, "sites": [["Ag", "8g", 0.0733, 0.6389, 0.208], ["Si", "2a", 0.25, 0.25, 0.25], ["O", "8g", 0.0794, 0.1871, 0.0549]], "relaxed_in": "r²SCAN", "starting_structure": "a measured one from the Crystallography Open Database"}, "values": {"host_band_gap_eV": 1.85, "p_type_limit_above_valence_band_eV": -0.65, "n_type_limit_below_conduction_band_eV": -0.11, "growth_for_these_limits": "the one that needs the least gas"}, "ground_state": {"method": "r²SCAN", "program": "our DFT code", "energy_above_hull_meV_per_atom": 0, "magnetic_order": "none"}, "notes_on_the_results": {"notes": ["Aligned by the mean electrostatic potential, HSE06's valence-band top lies 0.68 eV below r²SCAN's, and its conduction-band bottom 0.20 eV above r²SCAN's, whose gap is 0.97 eV with the supercell's settings. The chemical potentials are bounded by the crystal's competing phases, calculated in our DFT code with r²SCAN at 0 K, and by O₂ at 1000 K and 1 bar, with free energies from CODATA and the NIST-JANAF tables. Any lower form of its own formula is ignored.", "p-type limit: −0.65 eV, counted from the valence-band top into the gap, and so inside the band. Only with the Fermi level there would interstitial Ag (+) cost nothing. This is with chemical potentials, counted from the elements at 0 K, of −0.03 eV for Ag, −8.23 eV for Si and −0.42 eV for O, in equilibrium with solid SiO₂ from the Materials Project and solid Ag₃O from the Materials Project. By these energies the crystal can't form from O₂ at 1000 K and 1 bar (−1.10 eV for O), so the growth that needs the least of that gas is taken, whether or not it is the best. For p-type doping it is usually the worst.", "In that growth, with the Fermi level at the valence-band top, the formation energies, in the order in which the donors would pin it, are 0.65 eV for interstitial Ag (+), 4.39 eV for interstitial Si (4+), 4.25 eV for Si on Ag (3+), 3.83 eV for the SiO₄ vacancy (2+), 4.15 eV for Si on Ag (2+, spin 1/2), 8.34 eV for Si on O (4+), 8.58 eV for O on Si (4+), 6.80 eV for O on Si (3+, spin 1/2), 4.57 eV for O on Si (2+, spin 1), 5.26 eV for interstitial Si (2+), 8.38 eV for Si on O (3+, spin 1/2), 2.83 eV for Ag on O (+), 3.22 eV for O on Ag (+, spin 1), 4.01 eV for O on Si (+, spin 3/2), 4.18 eV for the SiO₄ vacancy (+, spin 3/2), 8.61 eV for Si on O (2+), 4.43 eV for Si on Ag (+) and 9.78 eV for Si on O (+, spin 1/2). Where a defect costs more at a greater charge, by these energies it never takes that charge with the Fermi level in the gap. Interstitial Ag (+) has 3 O at 2.30 to 2.48 Å and 4 Ag at 2.63 to 2.74 Å, and 2 Ag atoms have moved 0.6 to 0.8 Å away from it.", "n-type limit: −0.11 eV, counted from the conduction-band bottom into the gap, and so inside the band. Only with the Fermi level there would the Ag vacancy (−) cost nothing. By HSE06's edges that is too near the edge to tell whether n-type doping is hindered. This is in the same growth.", "In that growth, with the Fermi level at the conduction-band bottom, the formation energies, in the order in which the acceptors would pin it, are 0.11 eV for the Ag vacancy (−), 1.07 eV for interstitial O (2−), 2.66 eV for the Si vacancy (4−), 2.20 eV for O on Ag (3−), 2.20 eV for the Si vacancy (3−, spin 1/2), 0.82 eV for interstitial O (−, spin 1/2), 1.64 eV for O on Ag (2−, spin 1/2), 4.07 eV for O on Si (4−), 3.30 eV for O on Si (3−, spin 1/2), 3.47 eV for O on Si (2−), 5.57 eV for Ag on O (3−), 2.19 eV for O on Ag (−), 3.87 eV for O on Si (−, spin 1/2), 4.57 eV for Ag on O (−), 12.46 eV for Si on O (2−) and 12.34 eV for Si on O (−, spin 1/2). Where a defect costs more at a greater charge, by these energies it never takes that charge with the Fermi level in the gap. For O on Si (6−), a lower form of Si on O (2−) and Si on O (4−) there is only a rough estimate from PBEsol, by which each would pin the Fermi level later. Around the Ag vacancy (−), its 3 nearest O (at first 2.12 to 2.58 Å away) move about 0.05 Å outwards.", "The O vacancy (2+), the O vacancy (+), the SiO₄ vacancy (4+), the SiO₄ vacancy (3+), interstitial Si (3+), O on Ag (3+), O on Ag (2+), Ag on O (3+), Ag on O (2+), Si on O (6+) and Si on O (5+) are left out, since each doesn't hold that charge here, and takes electrons from the valence band or from distant atoms. Ag on O (2−) is left out, since it doesn't hold that charge here, and gives electrons to the conduction band or to distant atoms. Whether a defect holds a charge was tested only in PBEsol or r²SCAN, so a state that is left out might be held with the Fermi level between r²SCAN's band edge and HSE06's. Both limits lie beyond r²SCAN's own band edges, so such a state could pin the Fermi level sooner. A hole or an electron in a wide orbital that is made of a band's own states is taken to move with that band's edge from r²SCAN to HSE06. The formation energies above include that change, which is 1.36 eV for the SiO₄ vacancy (2+), 0.68 eV for the SiO₄ vacancy (+, spin 3/2), 0.68 eV for O on Ag (+, spin 1), 0.68 eV for O on Si (2+, spin 1), 4.07 eV for O on Si (4+), 2.71 eV for O on Si (3+, spin 1/2), 0.20 eV for Si on O (+, spin 1/2), 0.41 eV for Ag on O (−) and 0.41 eV for Ag on O (3−)."]}, "run_times": {"this_property": ["Our DFT code, r²SCAN single point (18 atoms, 45 k-points): 9 s on 4 vCPUs (AMD EPYC).", "Our DFT code, HSE06 single point with band energies (18 atoms, 54 k-points, bands at 2 k-points): 82 s on 16 vCPUs (AMD EPYC).", "Our DFT code, r²SCAN single point with band energies (18 atoms, 64 k-points, bands at 4 k-points): 10 s on 4 vCPUs (AMD EPYC).", "Our DFT code, r²SCAN DFPT Γ-point phonons, permittivity and Born charges with their ground state (18 atoms, 90 k-points, further k-points of its own for the field's response): 4.6 min on 4 vCPUs (Intel Xeon 6975P-C).", "pydefect, finite-size charge corrections, 124 runs: 2 to 4 s each on 4 vCPUs, summing to 4.7 min.", "Its runs, timed or not, include those on the perfect crystal, and any on an element, but not those behind its hull of competing phases."]}}